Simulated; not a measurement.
{"formula": "CaCuScSe3", "space_group": "Cmcm", "property": "Bader charges", "method": {"name": "r²SCAN, with Bader's analysis of the density", "program": "our DFT code", "known_error": "In our tests on over 100 crystals, our DFT code's and VASP's mean charges of an element differed by 0.01 e in the median, and by about 0.3 e at most, in perchlorates, where our DFT code's match a calculation with all the electrons."}, "notes": ["A Bader charge is not an oxidation state: in a salt it's usually smaller, and in an alloy it also counts how the atoms share the space.", "Our own script averages the atoms' charges, and gives any maximum of the density on a bond between two like atoms of a non-metal or metalloid to those atoms.", "The remaining notes are on the crystal's structure and ground state.", "r²SCAN puts Cu's and Ag's filled d levels too high, so such a compound's gap is typically 0.6 to 1.1 eV too narrow, and can close."], "caution": "The crystal's structure or ground state is in some doubt; see the notes after the results.", "values": {"mean_charges_e": {"Ca": 1.52, "Cu": 0.29, "Sc": 1.79, "Se": -1.2}, "mean_basin_volumes_Å3": {"Ca": 14.1, "Cu": 13.6, "Sc": 10.8, "Se": 30.3}}, "structure": {"cell": {"a": 3.895, "b": 13.046, "c": 10.174}, "sites": [["Ca", "4c", 0, 0.2429, 0.25], ["Cu", "4c", 0, 0.5257, 0.25], ["Sc", "4a", 0, 0, 0], ["Se", "4c", 0, 0.9144, 0.25], ["Se", "8f", 0, 0.3622, 0.5626]], "relaxed_in": "r²SCAN", "starting_structure": "a calculated one from the Alexandria database"}, "ground_state": {"method": "r²SCAN", "program": "our DFT code", "energy_above_hull_meV_per_atom": 8, "magnetic_order": "none"}, "notes_on_the_results": {"notes": ["The remaining notes are on the crystal's structure and ground state.", "The crystal lies 8 meV per atom above another structure of this formula, one from Alexandria in space group P2_1/m."]}, "run_times": {"this_property": ["Our DFT code, r²SCAN single point with Bader charges (12 atoms, 180 k-points): 28 s on 4 vCPUs (AMD EPYC)."]}}